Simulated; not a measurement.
{"subject": "Segregation of H as an interstitial to the Σ7 (321)[-111] symmetric tilt boundary of NiAl (CsCl type)", "series": ["Guests as interstitials at the Σ7 (321)[-111] symmetric tilt boundary of NiAl (CsCl type), in which the guest changes", "H as an interstitial at the grain boundaries of NiAl (CsCl type), in which the boundary changes"], "method": "Plane-wave PAW r²SCAN, at a cutoff of 510 eV, with no spin–orbit coupling, zero-point energy or entropy. The periodic cell has 204 sites and one guest for every 0.92 nm² of the boundary, 9.1 Å from its images. Its size is fixed, and its second boundary, whose atoms are held, is 13.2 Å away. The learned potential PET-MAD proposed forms at the boundary from 66 starts. r²SCAN relaxed 12 of those forms, mostly the likeliest to be lowest. The perfect crystal, in a cell of 128 sites, was searched likewise. Throughout, the perfect crystal included, the guest is an added atom. It may prefer another sort of site, which isn't compared here. A guest beside a vacancy wasn't tried, and a large one may lie lower there. Relaxations ran to 0.015 eV/Å, looser than the program's default, on 4 k-points with a Gaussian smearing of 0.25 eV. Each energy is a single point on 24 k-points, at a smearing of 0.15 eV, with a search for lower electronic states, extrapolated to no smearing. In those the program solves a few k-points and interpolates to the rest, which isn't its default, and the search's trials take a coarser mesh. The other cells' meshes are about as dense. The other methods are such single points on r²SCAN's lowest structures, scaled to their own volume of NiAl: PBEsol (480 eV, lengths × 0.9993) and RPBE (480 eV, lengths × 1.0186). Neighbours are an element's atoms up to 1.25 times as far as its nearest. A Bader charge is left out where the program warned that the basins are ill-defined. A segregation energy is a form's energy less that of the guest's lowest form in the perfect crystal, so a negative one means that the boundary binds it. Whether the guest would dissolve or precipitate isn't tested.", "known_errors": "In our tests on 6 cases in conducting compounds, twice the area moved the lowest segregation energy by 0.03 eV on average (3% of the mean size, and at most 0.05 eV), and the change in the work of separation by 0.02 eV on average (2% of the mean size, and at most 0.03 eV). Harder searches on other potentials found a form over 0.05 eV lower, in the bulk or at the boundary, in 1 of 20 random cases, and on the faces in 1 of 20. The wider cells were of NiAl, RuAl and TiN, the searches were in those, ZrN and TaN, and neither had a silicide or an antisite. An added guest in a conducting compound has many forms. ", "lab_check": "Too few measurements could be compared to pass or fail our segregation energies in conducting compounds. Against the only one, a loosely measured free energy in NiAl, r²SCAN bound the guest too strongly, by 438% of the measured size.", "clean_boundary": {"method": "r²SCAN", "crystal": "CsCl type", "sigma": 7, "disorientation_deg": 38.21, "energy_J_m2": 1.101, "excess_volume_A": 0.23, "work_of_separation_J_m2": 3.0, "roomiest_hole_radius_A": 1.91, "roomiest_hole_radius_in_the_bulk_A": 1.6, "repeat_in_coincidence_cells": 1, "found_by": "A search of 787 trials on interatomic potentials, ranked by the learned PET-MAD, varied the grains' slide, the boundary's number of atoms and its repeat, at the crystal's composition. r²SCAN relaxed the lowest candidates, and this is the lowest of those that ended soundly, or the simplest that ties with it."}, "in_the_perfect_crystal": [{"form": "interstitial", "r²SCAN": {"nearest_site_of_the_clean_cell_A": 1.43, "guest_to_neighbours_A": {"Ni": [1.57, 1.57], "Al": [2.06, 2.06, 2.06, 2.06]}, "guest_Voronoi_volume_A3": 6.7, "largest_move_of_the_host_A": 0.14, "guest_Bader_charge_e": -0.65}}], "at_the_boundary": [{"form": "interstitial, 0.7 Å from the plane", "such_places_per_nm2": 3.26, "r²SCAN": {"nearest_site_of_the_clean_cell_A": 1.38, "guest_to_neighbours_A": {"Ni": [1.68, 1.69, 1.76], "Al": [2.01, 2.37]}, "guest_Voronoi_volume_A3": 8.2, "largest_move_of_the_host_A": 0.57, "segregation_energy_eV": -0.54}}, {"form": "interstitial, 0.3 Å from the plane", "such_places_per_nm2": 3.26, "r²SCAN": {"nearest_site_of_the_clean_cell_A": 1.59, "guest_to_neighbours_A": {"Ni": [1.63, 1.65], "Al": [2.09, 2.2, 2.33]}, "guest_Voronoi_volume_A3": 8.8, "largest_move_of_the_host_A": 0.72, "guest_Bader_charge_e": -0.43, "segregation_energy_eV": -0.5}}, {"form": "interstitial, on the plane", "such_places_per_nm2": 3.26, "r²SCAN": {"nearest_site_of_the_clean_cell_A": 1.46, "guest_to_neighbours_A": {"Ni": [1.61, 1.62], "Al": [2.06, 2.16, 2.16]}, "guest_Voronoi_volume_A3": 8.6, "largest_move_of_the_host_A": 0.59, "guest_Bader_charge_e": -0.48, "segregation_energy_eV": -0.46}}, {"form": "interstitial, 0.9 Å from the plane", "such_places_per_nm2": 3.26, "r²SCAN": {"nearest_site_of_the_clean_cell_A": 1.56, "guest_to_neighbours_A": {"Ni": [1.62, 1.64, 1.7], "Al": [1.9, 2.37]}, "guest_Voronoi_volume_A3": 7.3, "largest_move_of_the_host_A": 0.1, "guest_Bader_charge_e": -0.5, "segregation_energy_eV": -0.38}}, {"form": "interstitial, 0.5 Å from the plane", "such_places_per_nm2": 3.26, "r²SCAN": {"nearest_site_of_the_clean_cell_A": 1.61, "guest_to_neighbours_A": {"Ni": [1.59, 1.61], "Al": [1.89, 1.91]}, "guest_Voronoi_volume_A3": 7.9, "largest_move_of_the_host_A": 0.22, "guest_Bader_charge_e": -0.61, "segregation_energy_eV": -0.33}}, {"form": "interstitial, 0.9 Å from the plane", "such_places_per_nm2": 3.26, "r²SCAN": {"nearest_site_of_the_clean_cell_A": 1.52, "guest_to_neighbours_A": {"Ni": [1.57, 1.59], "Al": [2.02, 2.06, 2.13, 2.29]}, "guest_Voronoi_volume_A3": 7.1, "largest_move_of_the_host_A": 0.07, "guest_Bader_charge_e": -0.58, "segregation_energy_eV": -0.3}}], "lowest_form": {"segregation_energy_eV": {"r²SCAN": -0.54, "PBEsol": -0.51, "RPBE": -0.47}, "agreement": "The methods agree on the sign. In r²SCAN, PBEsol and RPBE the boundary binds the guest. They span 0.07 eV, or 13% of the largest."}, "cohesion": {"method": "The cell is parted at the weakest cut that was found for the clean boundary (others may be as weak) by 13 Å of vacuum, with a dipole correction, and relaxed. The change in the work of separation is the guest's energy on the faces less that in its lowest form at the boundary (Rice and Wang's measure), so a positive one strengthens it and a negative one embrittles it. This is ideal brittle parting, with no plasticity, and it matters only as far as the guest gathers there. r²SCAN relaxed 8 of the potential's forms on the faces.", "lab_check": "Too few measurements could be compared to pass or fail our changes to cohesion in conducting compounds. r²SCAN had the right sign for 0 of 2 guests that mechanical tests find to strengthen NiAl's boundaries, or for 2 of 2 with the guest left where the cut finds it. No other compound was checked.", "with_the_guest_in_its_lowest_form_on_or_just_under_either_face": {"form": "added, 1.1 Å beyond the outermost plane of a face that ends in Al and Ni", "r²SCAN": {"guest_to_neighbours_A": {"Ni": [1.62], "Al": [1.77]}, "largest_move_of_the_host_A": 0.11, "guest_Bader_charge_e": -0.6, "change_in_work_function_eV": 0.08, "segregation_energy_eV": -1.28}, "change_in_work_of_separation_eV_per_guest": {"r²SCAN": -0.74, "PBEsol": -0.61, "RPBE": -0.7}, "at_this_coverage": {"r²SCAN": {"J_m2": -0.13, "percent_of_the_clean_work": -4.3}}, "agreement": "The methods agree on the sign. In r²SCAN, PBEsol and RPBE it lowers the work of separation of the boundary. They span 0.13 eV, or 18% of the largest."}, "with_the_guest_left_where_that_cut_finds_it": "the same form"}, "structure": {"about": "The lowest form at the boundary, relaxed in r²SCAN, in Å, from the guest outwards. The boundary is normal to z.", "cell": [[8.267, -6.186, 0.0], [6.614, 6.186, 0.0], [0.0, 0.0, 26.488]], "atoms": "H 0.00 0.00 0.00; Ni 1.01 1.05 -0.83; Ni -0.51 0.90 1.33; Ni -0.49 -1.15 -1.24; Al -1.49 1.07 -0.83; Al 0.29 -1.43 1.87; Al 2.00 0.90 1.34; Al 2.00 -1.20 -1.15; Al 0.13 0.62 -2.98; Al 0.23 3.08 0.22; Ni -2.18 -1.44 1.98; Ni 1.07 -3.10 0.23; Al -1.40 -3.01 0.20; Al -2.99 0.86 1.34; Al -3.07 -1.17 -1.19; Ni 2.76 -1.43 1.86; Ni -0.60 2.88 -2.13; Ni 1.13 0.32 3.47; Al 3.51 1.06 -0.82; Ni -2.20 3.06 0.27; Al -1.34 0.35 3.52; Ni -2.39 0.59 -2.94; Al 0.39 2.60 2.85; Al 0.24 -3.31 -2.12; Ni 2.56 0.63 -2.94; Ni 1.08 -1.58 -3.59; Al 1.87 2.97 -2.06; Ni -3.92 1.09 -0.81; Ni 2.79 3.08 0.26; Al -1.42 -1.57 -3.62; Ni -2.04 2.63 2.79; Ni -2.24 -3.30 -2.13; Ni -0.46 -1.84 4.27; Ni 4.53 -1.09 -0.60; Al 3.52 -3.10 0.22; Ni 1.27 -3.58 2.77; Al -1.26 -3.59 2.84; Ni 4.47 0.94 1.32; Al -3.09 2.98 -2.05; Ni 2.72 -3.35 -2.15; Ni 2.92 2.63 2.80; Al 3.62 0.35 3.49; Al 2.02 -1.83 4.25; Ni 1.02 2.45 -4.38; Ni -0.52 4.74 1.89; Ni -0.62 -5.08 -0.80; Al -4.66 -1.40 1.81; Ni -3.83 0.32 3.50; Al -1.48 2.40 -4.40; Ni -0.69 0.19 -5.19; Al 3.53 -1.56 -3.59; Al -1.36 5.02 -1.12; Al 0.32 -5.32 1.32; Al 1.81 0.19 -5.20; Al -2.95 -1.83 4.30; Al 1.86 -5.14 -0.81; Ni -0.49 2.14 5.07; Ni -5.42 -1.10 -0.60; Ni -3.88 -1.60 -3.67; Al -4.82 0.55 -2.91; Ni -5.46 0.90 1.33; Al 5.25 -1.39 1.81; Al 0.34 -0.07 5.80; Al 2.00 2.13 5.03; Ni -0.65 -3.78 -4.39; Al 0.22 4.62 -3.59; Al 5.10 0.57 -2.91; Al -4.56 2.59 2.84; Al -3.15 0.19 -5.20; Al 1.84 -3.79 -4.41; Al 3.49 2.39 -4.40; Ni -2.14 -0.07 5.79; Ni 1.20 4.36 4.25; Al -2.96 2.14 5.03; Al -1.29 4.36 4.26; Al 0.20 -2.01 -5.91; Ni -2.22 4.60 -3.64; Ni -3.95 2.43 -4.35; Ni 0.91 -5.58 -2.95; Ni 2.82 -0.08 5.77; Ni 4.50 -1.82 4.24; Al 0.36 -4.06 5.02; Ni -2.27 -2.04 -5.95; Ni 4.28 0.18 -5.15; Ni 2.68 -2.02 -5.94; Al 0.17 1.95 -6.70; Ni 6.09 0.32 3.48; Ni 1.17 -2.28 6.56; Ni 2.82 -4.05 5.06; Al -1.31 -2.27 6.58; Ni 4.47 2.14 5.07; Al -6.30 0.34 3.50; Ni -0.63 4.15 -5.95; Ni -2.31 1.96 -6.70; Al -4.62 -0.07 5.81; Ni 2.66 1.96 -6.69; Al 1.85 4.17 -5.93; Ni 1.01 -0.25 -7.47; Ni 1.14 1.71 7.31; Al -1.48 -0.25 -7.47; Ni -5.64 0.18 -5.15; Al -1.33 1.70 7.35; Al 0.35 3.92 6.57; Al 3.65 -2.27 6.56; Al 5.30 -0.08 5.80; Ni -3.80 -2.28 6.58; Ni -2.13 3.91 6.57; Ni 1.00 -4.22 -6.69; Al -1.48 -4.24 -6.70; Al 5.15 -2.02 -5.91; Ni -0.44 -0.50 8.10; Al 3.49 -0.25 -7.46; Al 2.02 -0.51 8.05; Al 3.63 1.69 7.34; Ni -3.82 1.71 7.32; Al -4.79 1.95 -6.69; Ni -3.95 -0.24 -7.48; Al 6.77 0.18 -5.21; Ni -0.65 -2.46 -8.18; Ni -0.51 -4.48 7.31; Al -2.94 -0.51 8.06; Al 1.82 -2.45 -8.23; Al 1.98 -4.49 7.34; Ni 1.01 3.73 -8.19; Al -3.14 -2.45 -8.23; Ni -7.10 -0.07 5.78; Al -1.49 3.73 -8.23; Ni -0.69 1.51 -9.02; Al 0.34 -2.72 8.85; Ni 4.52 -0.50 8.10; Al 1.81 1.51 -8.99; Ni -0.49 3.43 8.90; Ni -2.14 -2.76 8.90; Ni 5.97 -0.25 -7.48; Ni 4.32 -2.46 -8.19; Al -3.16 1.51 -8.99; Al 1.99 3.47 8.86; Ni 2.82 -2.76 8.89; Al 0.30 1.23 9.67; Ni -5.41 -0.50 8.11; Al 0.20 -0.67 -9.75; Al -6.43 -0.24 -7.46; Al -1.28 5.68 8.05; Ni -2.22 1.27 9.62; Al -2.97 3.47 8.85; Ni -2.26 -0.63 -9.78; Ni 2.74 1.26 9.62; Ni 4.27 1.51 -9.02; Al 0.15 -4.68 -8.99; Ni 2.70 -0.64 -9.77; Ni 1.27 -0.94 10.30; Al -1.27 -0.89 10.33; Ni -5.65 1.51 -9.02; Al -4.66 1.23 9.67; Ni 1.09 -4.92 9.61; Al -4.76 -0.67 -9.75; Al -1.53 -2.91 -10.41; Al 0.12 3.28 -10.41; Ni 0.91 -2.95 -10.48; Ni -3.69 -0.94 10.30; Al 3.69 -0.89 10.33; Al 5.16 -0.67 -9.75; Al 5.26 1.23 9.67; Ni -2.40 3.24 -10.48; Ni -0.61 5.55 -9.77; Ni 2.56 3.24 -10.48; Al 3.43 -2.91 -10.41; Ni 1.04 1.12 -11.35; Ni 1.12 2.99 11.12; Ni -0.53 -3.19 11.11; Al -1.44 1.08 -11.46; Al -1.35 2.90 11.19; Al 1.95 -3.29 11.18; Ni -0.64 -1.23 -11.93; Al 3.52 1.08 -11.46; Al -3.01 -3.29 11.19; Ni -3.92 1.12 -11.35; Ni 6.23 -0.94 10.30; Al -6.23 -0.89 10.34; Al 1.85 -1.18 -11.92; Ni -3.84 2.99 11.11; Al 1.88 0.86 12.12; Al -3.11 -1.18 -11.92; Ni -0.61 -5.06 -11.35; Al 0.31 -1.36 12.42; Al -3.08 0.86 12.12; Ni -0.69 0.79 12.57; Al 1.87 -5.11 -11.46; Ni -2.17 -1.41 12.42; Ni 4.32 -1.23 -11.93; Ni 2.79 -1.41 12.42; Al -1.46 5.00 -11.92; Ni -5.60 -1.23 -11.93; Al 0.22 -5.33 12.12; Ni 4.27 0.79 12.57; Ni -0.52 4.77 12.42; Al 0.29 2.78 -13.03; Al -4.65 -1.36 12.42; Ni 1.07 -3.37 -13.00; Ni -2.24 2.81 -13.00; Al -1.36 -3.41 -13.03; Al 5.27 -1.36 12.42; Ni 2.72 2.81 -13.00; Ni -5.65 0.79 12.57; Al 3.60 -3.41 -13.03"}, "run_times": ["relaxations with the learned potential PET-MAD, which propose the guest's sites, 3 runs (128 to 204 atoms): 160 to 668 s each on 16 vCPUs (AMD EPYC).", "r²SCAN relaxation, 2 runs (128 to 129 atoms): 128 to 166 s each on 8 vCPUs (AMD EPYC).", "r²SCAN single point, with a search for lower electronic states, in the DFT code, 10 runs (128 to 205 atoms): 36 to 85 s each on one H200.", "r²SCAN single point, with a search for lower electronic states, in the DFT code (129 atoms): 39 s on one H100.", "PBEsol stresses of the perfect crystal, for its lattice, in the DFT code (2 atoms): 5 s on 16 vCPUs (AMD EPYC).", "PBEsol single point, with a search for lower electronic states, in the DFT code, 6 runs (128 to 205 atoms): 19 to 46 s each on one H200.", "RPBE stresses of the perfect crystal, for its lattice, in the DFT code (2 atoms): 7 s on 16 vCPUs (AMD EPYC).", "RPBE single point, with a search for lower electronic states, in the DFT code, 2 runs (128 to 129 atoms): 23 to 24 s each on one H100.", "r²SCAN relaxation, 12 runs (204 to 205 atoms): 168 to 616 s each on 16 vCPUs (AMD EPYC, Intel Xeon).", "r²SCAN single point, with a search for lower electronic states, in the DFT code (204 atoms): 1,321 s on 16 vCPUs (AMD EPYC).", "r²SCAN relaxation, 15 runs (204 to 205 atoms): 9 to 21 s each on one H200.", "RPBE single point, with a search for lower electronic states, in the DFT code, 4 runs (204 to 205 atoms): 26 to 49 s each on one H200."]}